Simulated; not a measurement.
{"formula": "Sr3CaTe4", "space_group": "Cmmm", "property": "dielectric response", "method": {"name": "r²SCAN perturbation theory for the field, and r²SCAN+rVV10 finite displacements for the vibrations, at 0 K", "program": "dft", "known_error": "In our tests against measurements, in r²SCAN, electronic permittivities of main-group and closed-shell compounds were typically 4% too high (65 crystals), and static ones under 20 were 4% off (85, mostly measured at room temperature)."}, "notes": ["The indices and the reflectance, at normal incidence, hold well below the gap and above the vibrations, and the polarisability is by Clausius and Mossotti's relation. A single permittivity is a mean over directions, and the single index and the reflectance follow from the mean electronic permittivity. The principal indices are listed lowest first, and the birefringence is their spread.", "Tensors have x along a and y in the plane of a and b, and a Born tensor is that of the atom at its site's listed position, with a row for each direction of the field. An element's sites are numbered in the structure's order.", "The listed frequencies are harmonic, at Γ and transverse, with each degenerate set given once. Stability away from Γ wasn't calculated.", "The values leave out spin–orbit coupling.", "The remaining notes are on the crystal's structure and ground state.", "The gap in r²SCAN+rVV10 is typically 20 to 30% too narrow, by our tests.", "With spin–orbit coupling a gap in r²SCAN+rVV10 is usually too narrow, so it needn't be nearer the real one than the gap without."], "structure": {"cell": {"a": 9.32, "b": 13.178, "c": 4.659}, "sites": [["Sr", "2a", 0, 0, 0], ["Sr", "4f", 0.25, 0.25, 0.5], ["Ca", "2b", 0.5, 0, 0], ["Te", "4h", 0.2584, 0, 0.5], ["Te", "4i", 0, 0.2543, 0]], "relaxed_in": "r²SCAN+rVV10", "starting_structure": "a calculated one from the Alexandria database"}, "values": {"static_permittivity": 10.6, "electronic_permittivity": 5.51, "ionic_permittivity": 5.1, "refractive_index": 2.35, "principal_refractive_indices": [2.347, 2.347, 2.348], "birefringence": 0.001, "reflectance_below_the_gap": 0.162, "electronic_polarisability_Å3_per_formula_unit": 41.0, "static_permittivity_tensor": [[10.6, 0, 0], [0, 10.6, 0], [0, 0, 10.6]], "electronic_permittivity_tensor": [[5.51, 0, 0], [0, 5.51, 0], [0, 0, 5.51]], "born_charges_e": [{"site": "Sr1", "mean": 2.4, "tensor": [[2.46, 0, 0], [0, 2.41, 0], [0, 0, 2.34]]}, {"site": "Sr2", "mean": 2.33, "tensor": [[2.34, -0.09, 0], [-0.09, 2.32, 0], [0, 0, 2.34]]}, {"site": "Ca", "mean": 2.38, "tensor": [[2.31, 0, 0], [0, 2.38, 0], [0, 0, 2.44]]}, {"site": "Te1", "mean": -2.37, "tensor": [[-2.4, 0, 0], [0, -2.3, 0], [0, 0, -2.4]]}, {"site": "Te2", "mean": -2.35, "tensor": [[-2.32, 0, 0], [0, -2.42, 0], [0, 0, -2.32]]}], "infrared_active_frequencies_cm-1": [51, 51, 76, 103, 103, 104, 126, 131, 133, 133, 139, 140, 171, 181], "permittivity_that_each_adds": [0.01, 0.01, 0.03, 0.26, 0.11, 0.23, 1.07, 1.25, 0.82, 0.39, 0.09, 0.61, 0.11, 0.11], "other_optical_frequencies_cm-1": [81, 82, 95, 96, 103, 107, 115], "highest_polar_longitudinal_frequency_cm-1": 195}, "ground_state": {"method": "r²SCAN+rVV10", "program": "dft", "energy_above_hull_meV_per_atom": 8, "magnetic_order": "none"}, "notes_on_the_results": {"notes": ["Of the 5.10 that the ions add to the mean permittivity, 1.25 comes from the vibration at 131 cm⁻¹ (kinetic energy 51% Sr, 25% Ca and 24% Te), 1.07 from that at 126 cm⁻¹ (59% Sr, 25% Te and 15% Ca) and 0.82 from that at 133 cm⁻¹ (57% Sr and 41% Te). The lowest vibration that adds 0.1 or more is at 103 cm⁻¹ (74% Sr, 14% Te and 12% Ca), and adds 0.26. The polar vibrations' mean frequency, weighted by what each adds and taken over inverse squares, is 128 cm⁻¹.", "The lowest optical vibration's kinetic energy is 64% Te and 32% Sr, and the highest one's 71% Ca and 27% Sr.", "The structure's symmetry forbids piezoelectricity."]}, "run_times": {"this_property": ["r²SCAN+rVV10 finite-difference Γ-point phonons with their ground state (8 atoms, 54 k-points): 38 s on 16 vCPUs (AMD EPYC).", "r²SCAN DFPT permittivity and Born charges with their ground state (8 atoms, 54 k-points, further k-points of its own for the field's response): 32 s on 16 vCPUs (AMD EPYC).", "Together these used 19 vCPU-minutes."]}}